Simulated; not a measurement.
{"material": "amorphous SiO₂/largely crystalline HfO₂ with an oxide layer of 75% Ta and 25% Sn", "family": "dipole layers between amorphous silica and largely crystalline hafnia", "design": {"dopant": "Ta", "codopant": "Sn", "share": 25}, "added_cations_1e14_per_cm2": {"Sn": 1.81, "Ta": 5.44}, "method": "Learned potentials made this structure. NEP89 quenched the two films, and PET-MAD relaxed them, and then, with every mass set to 25 u, melted the middle of the stack at 5000 K, held it at 3200 K for 4.5 ps, cooled it to 1400 K in 9 ps and then to 100 K, and relaxed it. r²SCAN at 500 eV (PAW, Γ point, dipole correction) then relaxed it for up to 12 steps, towards 0.12 eV/Å. Atoms tagged 0 stayed where the potentials put them, and those tagged 2 moved as one body. The undoped stacks' and crystalline oxides' values were calculated beforehand in the DFT code, with the same PAW files. A threshold shift is the vacuum step of a blank, which is the same stack with a layer of HfO₂, less this stack's.", "check_against_measurements": "This method missed its check: for six elements, differences between mean shifts were 0.32 V off, where 0.25 was allowed and predicting no change gives 0.44. That supports a large change's direction, and not its size. The other quantities are unchecked. No measured shift was compared for Sn.", "limits": "There is no silicon channel, gate metal or fixed charge, and the layer was put at the interface by hand. The potentials have no explicit long-range electrostatics. PET-MAD's energies favour large dipoles more than r²SCAN's do, so it probably exaggerates differences between layers. The slab's free faces can set its gap. The melt's height is fixed by an assumed volume for each oxide, which the added thickness mostly repeats.", "note": "This is one small glass. Its step scatters from glass to glass by 0.6 to 1.2 V, depending on the layer, so only the mean of many is a prediction. A state's shares are as the DFT code divides it among the atoms, and another division would give other shares.", "zero_of_the_shifts": "The blank only adds HfO₂ to HfO₂, which should shift nothing, yet its vacuum step lies 0.26 ± 0.05 V from that of the stack with no layer, for an unknown cause. So the zero of these shifts is unsure by about that much, and those from the blank were mostly more negative than the measured ones. This layer's mean shift is negative from the blank and positive from the stack with no layer, so the calculation doesn't show which way it moves a threshold.", "threshold_shift_of_all_cells_V": {"mean": -0.155, "standard_error": 0.073, "cells": 118, "mean_from_the_stack_with_no_layer": 0.145}, "r2SCAN": {"vacuum_step_hafnia_less_silica_eV": -1.509, "slab_gap_eV": 3.512, "highest_filled_state_shares": {"O": 0.96, "Si": 0.0, "Hf": 0.03, "Ta": 0.01, "Sn": 0.0}, "lowest_empty_state_shares": {"O": 0.51, "Si": 0.01, "Hf": 0.02, "Ta": 0.12, "Sn": 0.33}, "threshold_shift_V": -0.267, "largest_force_left_eV_per_angstrom": 0.085, "dopants": {"Sn": {"effective_coordination_number": 5.4, "oxygen_bond_angstrom": 2.059, "share_of_its_oxygens_on_Si": 0.11, "share_of_its_oxygens_on_Hf": 0.44}, "Ta": {"effective_coordination_number": 5.06, "oxygen_bond_angstrom": 1.937, "share_of_its_oxygens_on_Si": 0.17, "share_of_its_oxygens_on_Hf": 0.73}}, "Si_O_Si_bridges": 43, "oxygens_on_one_Si": 10, "O_O_bonds": 0}, "structure_from_the_learned_potentials": {"cell_angstrom": [10.5, 10.5, 30.0], "elements": "O O Si O Si Si Si O O O O Si O O O O O O O Si O Si O Si O Si Si O O Si O Si O O O O O Si O O Si O Si Si O O Si O O O O Si Si O O O Si O Si O O O O O O O O Si O Si Si O O O O O Hf O O Hf Hf Hf O O Hf O O O O O Hf O O Hf Hf Hf Hf O O O O O Hf O Hf O O O Hf O O O O O O O Hf Hf Hf Hf Hf O Hf Hf O O O O O O Hf O O Hf O O O Hf O O Hf O O O O O O Ta O Ta O Ta O Sn O O O O O O O O Ta Ta O O Sn O Ta O O", "tags": "101011100100100101101010100100100100001110111010000001001110011101100010112121111111211222211212121111211221211222221111112121111111211112211111111111111111111111111111111", "positions_angstrom": [[3.57, 1.339, 9.992], [4.858, 1.587, 7.616], [5.104, 7.0, 9.465], [4.294, 5.002, 6.695], [9.286, 5.334, 12.375], [2.934, 1.749, 11.423], [6.579, 9.602, 14.009], [9.667, 4.363, 6.099], [8.791, 8.791, 8.242], [7.259, 9.533, 20.303], [9.619, 6.216, 7.762], [8.195, 3.984, 6.72], [1.984, 7.872, 10.968], [8.882, 0.385, 5.148], [7.023, 5.058, 6.364], [10.245, 3.224, 9.996], [2.601, 3.229, 5.883], [2.156, 3.513, 16.029], [7.717, 2.491, 10.53], [2.325, 1.642, 5.984], [1.782, 2.352, 18.36], [7.65, 1.052, 5.994], [6.17, 8.117, 9.999], [9.894, 7.629, 8.499], [4.353, 9.013, 11.581], [5.708, 5.776, 6.951], [1.197, 8.036, 6.223], [1.163, 5.386, 10.52], [0.794, 8.129, 7.82], [0.125, 5.529, 6.668], [4.309, 6.514, 10.808], [8.999, 10.402, 8.248], [2.305, 1.253, 7.587], [6.668, 8.65, 12.679], [0.942, 1.291, 5.241], [7.701, 0.554, 7.546], [5.988, 5.991, 8.539], [3.509, 1.893, 8.494], [4.226, 9.691, 17.522], [0.703, 6.037, 15.405], [3.452, 7.632, 11.664], [0.524, 9.231, 5.37], [5.979, 9.126, 11.26], [1.559, 0.138, 13.401], [10.443, 6.64, 12.416], [8.339, 3.732, 8.316], [0.742, 3.907, 11.075], [3.242, 3.494, 8.503], [4.696, 9.592, 7.06], [5.389, 7.23, 6.29], [7.774, 2.646, 5.941], [4.857, 0.524, 6.358], [4.173, 8.086, 6.967], [8.572, 5.015, 10.894], [3.883, 7.493, 8.461], [3.593, 0.827, 5.375], [8.668, 3.657, 9.91], [3.032, 7.095, 13.127], [0.727, 6.874, 10.96], [1.544, 5.079, 7.328], [6.196, 0.616, 5.46], [10.366, 4.096, 12.466], [2.087, 3.108, 11.297], [10.05, 7.493, 10.075], [0.556, 6.672, 5.602], [9.099, 0.389, 9.778], [6.446, 3.8, 13.208], [10.387, 0.167, 5.728], [2.803, 8.039, 6.107], [2.924, 4.26, 7.098], [8.062, 0.934, 10.911], [10.269, 0.291, 7.338], [0.152, 4.352, 20.16], [8.426, 0.919, 22.011], [6.073, 4.504, 23.029], [4.61, 4.836, 14.802], [1.799, 6.25, 24.005], [5.108, 6.263, 21.414], [6.277, 0.599, 13.412], [9.156, 0.954, 19.947], [1.369, 7.407, 14.181], [9.142, 1.159, 14.295], [9.877, 2.941, 15.554], [8.439, 8.065, 22.036], [9.484, 1.001, 23.783], [5.18, 2.768, 21.301], [3.045, 7.834, 20.24], [6.072, 1.003, 23.036], [8.27, 2.751, 24.13], [3.128, 8.002, 23.967], [6.961, 6.256, 22.41], [7.135, 2.071, 17.755], [9.85, 0.344, 16.124], [1.799, 9.747, 24.009], [4.023, 7.949, 22.144], [6.962, 2.752, 22.411], [5.89, 2.664, 19.153], [8.268, 6.246, 24.126], [0.306, 1.564, 20.603], [6.862, 9.837, 16.981], [2.487, 8.242, 15.647], [9.937, 9.586, 20.665], [9.486, 4.502, 23.77], [6.614, 6.938, 15.738], [8.73, 4.513, 19.906], [3.124, 1.0, 23.956], [0.047, 2.744, 23.067], [6.692, 4.614, 18.98], [6.962, 9.754, 22.414], [8.402, 4.442, 22.024], [2.718, 6.22, 22.248], [8.267, 9.748, 24.136], [0.046, 6.249, 23.07], [0.046, 9.747, 23.078], [6.071, 8.003, 23.037], [0.759, 4.497, 24.843], [4.034, 4.576, 22.136], [4.048, 0.991, 22.078], [5.965, 9.326, 18.609], [1.618, 3.003, 20.251], [3.516, 6.198, 19.096], [8.035, 6.356, 20.455], [9.484, 8.002, 23.779], [0.123, 6.292, 17.267], [3.126, 4.503, 23.955], [5.232, 7.39, 18.664], [7.603, 2.186, 15.099], [2.43, 9.641, 22.049], [4.336, 2.694, 17.869], [4.474, 5.288, 17.453], [0.837, 1.96, 16.603], [4.947, 9.736, 21.637], [0.758, 1.002, 24.852], [3.302, 0.845, 18.438], [7.011, 4.457, 16.295], [10.46, 7.524, 19.334], [5.321, 0.682, 19.266], [1.798, 2.749, 24.003], [0.757, 7.996, 24.85], [7.743, 7.777, 18.281], [1.354, 9.005, 20.269], [3.263, 4.502, 20.161], [7.76, 2.634, 20.323], [3.056, 1.316, 20.371], [9.082, 9.964, 18.484], [5.281, 9.269, 14.914], [2.461, 0.667, 16.461], [8.76, 8.153, 19.962], [1.776, 10.035, 18.792], [5.529, 2.275, 13.713], [0.778, 9.222, 13.549], [8.7, 9.437, 16.72], [1.914, 6.194, 18.047], [6.472, 6.124, 17.594], [0.71, 1.297, 14.155], [8.068, 9.772, 14.687], [6.679, 0.034, 10.832], [3.048, 10.492, 14.032], [2.614, 2.899, 22.165], [9.635, 2.241, 18.062], [4.703, 2.23, 15.36], [9.168, 4.917, 17.772], [3.937, 3.835, 16.258], [3.575, 9.704, 15.681], [1.91, 0.586, 11.875], [8.304, 5.723, 13.555], [6.581, 5.364, 14.511], [9.781, 7.939, 16.496], [8.344, 3.095, 16.742], [8.787, 0.928, 12.354], [4.146, 2.117, 12.448]]}, "structure_after_r2SCAN": {"cell_angstrom": [10.5, 10.5, 30.0], "elements": "O O Si O Si Si Si O O O O Si O O O O O O O Si O Si O Si O Si Si O O Si O Si O O O O O Si O O Si O Si Si O O Si O O O O Si Si O O O Si O Si O O O O O O O O Si O Si Si O O O O O Hf O O Hf Hf Hf O O Hf O O O O O Hf O O Hf Hf Hf Hf O O O O O Hf O Hf O O O Hf O O O O O O O Hf Hf Hf Hf Hf O Hf Hf O O O O O O Hf O O Hf O O O Hf O O Hf O O O O O O Ta O Ta O Ta O Sn O O O O O O O O Ta Ta O O Sn O Ta O O", "tags": "101011100100100101101010100100100100001110111010000001001110011101100010112121111111211222211212121111211221211222221111112121111111211112211111111111111111111111111111111", "positions_angstrom": [[3.585, 1.292, 9.979], [4.858, 1.587, 7.616], [5.105, 6.994, 9.449], [4.294, 5.002, 6.695], [9.346, 5.223, 12.351], [2.942, 1.634, 11.426], [6.615, 9.434, 13.958], [9.667, 4.363, 6.099], [8.791, 8.791, 8.242], [7.311, 9.028, 20.273], [9.619, 6.216, 7.762], [8.195, 3.984, 6.72], [2.023, 7.781, 10.963], [8.882, 0.385, 5.148], [7.023, 5.058, 6.364], [10.275, 3.156, 9.946], [2.601, 3.229, 5.883], [2.188, 3.094, 16.064], [7.75, 2.442, 10.516], [2.325, 1.642, 5.984], [1.812, 1.87, 18.397], [7.65, 1.052, 5.994], [6.159, 8.132, 9.939], [9.894, 7.629, 8.499], [4.372, 8.929, 11.609], [5.708, 5.776, 6.951], [1.197, 8.036, 6.223], [1.196, 5.302, 10.489], [0.794, 8.129, 7.82], [0.125, 5.529, 6.668], [4.358, 6.454, 10.79], [8.999, 10.402, 8.248], [2.305, 1.253, 7.587], [6.739, 8.551, 12.59], [0.942, 1.291, 5.241], [7.701, 0.554, 7.546], [5.988, 5.991, 8.539], [3.509, 1.893, 8.494], [4.291, 9.268, 17.485], [0.775, 5.724, 15.342], [3.484, 7.536, 11.666], [0.524, 9.231, 5.37], [5.986, 9.09, 11.235], [1.597, -0.101, 13.376], [10.487, 6.52, 12.391], [8.339, 3.732, 8.316], [0.779, 3.817, 11.032], [3.242, 3.494, 8.503], [4.696, 9.592, 7.06], [5.389, 7.23, 6.29], [7.774, 2.646, 5.941], [4.857, 0.524, 6.358], [4.173, 8.086, 6.967], [8.618, 4.952, 10.879], [3.883, 7.493, 8.461], [3.593, 0.827, 5.375], [8.698, 3.601, 9.892], [3.062, 6.91, 13.095], [0.761, 6.793, 10.933], [1.544, 5.079, 7.328], [6.196, 0.616, 5.46], [10.413, 3.981, 12.428], [2.105, 2.998, 11.289], [10.087, 7.447, 10.069], [0.556, 6.672, 5.602], [9.107, 0.349, 9.787], [6.649, 3.488, 13.144], [10.387, 0.167, 5.728], [2.803, 8.039, 6.107], [2.924, 4.26, 7.098], [8.063, 0.889, 10.915], [10.269, 0.291, 7.338], [0.233, 3.875, 20.24], [8.485, 0.421, 21.993], [6.14, 4.01, 23.011], [4.844, 3.998, 14.736], [1.865, 5.756, 23.988], [5.178, 5.772, 21.396], [6.251, 0.443, 13.454], [9.237, 0.478, 19.952], [1.394, 7.167, 14.167], [9.183, 0.915, 14.299], [9.936, 2.593, 15.635], [8.507, 7.571, 22.015], [9.55, 0.507, 23.766], [5.241, 2.281, 21.3], [3.075, 7.308, 20.223], [6.138, 0.509, 23.018], [8.336, 2.257, 24.112], [3.194, 7.508, 23.949], [7.028, 5.762, 22.393], [7.131, 1.649, 17.686], [9.899, 0.015, 16.131], [1.865, 9.253, 23.992], [4.084, 7.456, 22.126], [7.028, 2.258, 22.393], [5.97, 2.181, 19.16], [8.334, 5.752, 24.108], [0.387, 1.051, 20.632], [6.923, 9.365, 16.972], [2.543, 7.95, 15.612], [9.979, 9.083, 20.645], [9.552, 4.008, 23.753], [6.387, 6.532, 15.679], [8.829, 4.016, 19.887], [3.19, 0.505, 23.939], [0.113, 2.25, 23.05], [6.792, 4.125, 18.888], [7.028, 9.26, 22.396], [8.462, 3.947, 22.01], [2.782, 5.727, 22.237], [8.334, 9.254, 24.119], [0.112, 5.755, 23.052], [0.112, 9.253, 23.061], [6.138, 7.509, 23.02], [0.825, 4.003, 24.826], [4.105, 4.088, 22.124], [4.126, 0.499, 22.07], [6.002, 8.856, 18.575], [1.676, 2.516, 20.285], [3.558, 5.708, 19.056], [8.108, 5.855, 20.438], [9.55, 7.508, 23.762], [0.193, 5.911, 17.213], [3.192, 4.009, 23.938], [5.254, 6.92, 18.64], [7.661, 1.911, 15.145], [2.489, 9.129, 22.035], [4.346, 2.234, 17.946], [4.542, 4.798, 17.364], [0.882, 1.547, 16.634], [5.012, 9.239, 21.615], [0.825, 0.508, 24.835], [3.338, 0.36, 18.457], [7.275, 4.228, 16.254], [10.503, 7.058, 19.263], [5.394, 0.21, 19.261], [1.864, 2.255, 23.986], [0.824, 7.502, 24.833], [7.782, 7.274, 18.244], [1.396, 8.505, 20.27], [3.335, 4.021, 20.139], [7.808, 2.144, 20.321], [3.123, 0.819, 20.379], [9.141, 9.518, 18.458], [5.356, 8.975, 14.854], [2.49, 0.265, 16.478], [8.8, 7.655, 19.927], [1.834, 9.535, 18.806], [5.496, 2.132, 13.774], [0.802, 8.988, 13.494], [8.772, 9.082, 16.67], [1.972, 5.723, 17.998], [6.496, 5.702, 17.545], [0.759, 1.022, 14.195], [8.102, 9.541, 14.655], [6.663, 0.019, 10.84], [3.077, 10.186, 13.998], [2.689, 2.41, 22.162], [9.639, 1.857, 18.168], [4.688, 1.634, 15.436], [9.335, 4.502, 17.813], [3.977, 3.248, 16.317], [3.654, 9.4, 15.626], [1.937, 0.453, 11.878], [8.388, 5.574, 13.563], [6.703, 5.01, 14.462], [9.826, 7.574, 16.418], [8.404, 2.736, 16.805], [8.779, 0.835, 12.362], [4.135, 1.974, 12.488]]}, "run_times": ["melt and quench of 2 cells with the learned potential PET-MAD, 64 runs (171 atoms): 2,475 to 5,397 s each on 4 vCPUs (AMD EPYC, Intel Xeon).", "r²SCAN relaxation, 128 runs (171 atoms): 139 to 2,448 s each on 16 vCPUs (AMD EPYC, Intel Xeon).", "HSE06 single point, 4 runs (171 atoms): 484 to 1,053 s each on 16 vCPUs (AMD EPYC, Intel Xeon)."]}